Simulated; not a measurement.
{"formula": "SrTiN2", "space_group": "P4/nmm", "property": "phonon spectrum", "method": {"name": "harmonic phonons by finite displacements in r²SCAN", "program": "The DFT code for the forces and phonopy 4.13 for the interpolation, with our own scripts for the force constants and sums", "known_error": "In our tests of r²SCAN on insulators without moments, the highest optical frequency at Γ, without any longitudinal shift, was typically 1.3% from the measured one (91 crystals) and the entropy at 298 K 1.2% (62), with nine in ten within about 6 and 4%, but one soft polar mode was 30% too low."}, "notes": ["The force constants are from frozen waves at 7 distinct wavevectors, on a superlattice that is at least 10 Å across.", "The LO–TO splitting is from Born charges and ε∞ found by perturbation theory with r²SCAN.", "The optical frequencies at Γ are without the shift of the longitudinal modes.", "The sums over the modes are given whether or not the crystal survives to each temperature, and leave out anharmonicity and thermal expansion.", "An instability between the calculated wavevectors could be missed, as could a weak one to a uniform strain.", "The Debye temperature is that of a Debye spectrum with the same mean frequency, and can lie far from the usual one, which rests on the sound waves.", "The dispersion's lines are in the reciprocal axes of the conventional cell, and run from Γ up to the wave that doubles the primitive cell. A point with * is interpolated, which is least sure for the lowest branches, and can make a real mode imaginary. At ζ = 0 the longitudinal modes have their shift for that direction.", "The remaining notes are on the crystal's structure and ground state.", "The gap in r²SCAN is typically 20 to 30% too narrow, by our tests."], "values": {"has_imaginary_modes": false, "highest_frequency_cm-1": 848, "optical_frequencies_at_gamma_cm-1": [113, 113, 134, 134, 155, 164, 245, 245, 294, 294, 313, 320, 363, 363, 424, 424, 548, 647, 647, 698, 824], "highest_longitudinal_frequency_at_gamma_cm-1": 848, "frequencies_at_zone_boundary_cm-1": {"Z": [72, 72, 73, 73, 130, 131, 140, 140, 181, 237, 237, 306, 306, 316, 335, 359, 359, 425, 425, 545, 648, 648, 829, 845], "M": [100, 100, 124, 124, 158, 158, 184, 184, 245, 245, 313, 313, 319, 319, 381, 381, 465, 465, 480, 480, 684, 684, 789, 789], "R": [105, 105, 108, 108, 152, 152, 193, 193, 231, 231, 338, 338, 350, 350, 383, 383, 450, 450, 559, 559, 649, 649, 768, 768], "X": [105, 105, 115, 115, 158, 158, 192, 192, 231, 231, 324, 324, 350, 350, 384, 384, 459, 459, 559, 559, 659, 659, 757, 757], "A": [125, 125, 136, 136, 152, 152, 199, 199, 245, 245, 282, 282, 306, 306, 396, 396, 465, 465, 478, 478, 681, 681, 794, 794]}, "dispersion_cm-1": {"(ζ, 0, 0)": {"ζ = 0": [0, 0, 0, 113, 113, 134, 155, 157, 164, 245, 245, 294, 295, 313, 320, 363, 363, 424, 548, 647, 647, 691, 698, 824], "ζ = 1/8*": [39, 51, 67, 112, 116, 143, 147, 159, 183, 247, 259, 300, 301, 310, 336, 363, 374, 435, 535, 642, 650, 691, 704, 817], "ζ = 1/4*": [76, 82, 111, 111, 126, 142, 166, 172, 210, 249, 290, 299, 317, 324, 362, 378, 396, 466, 506, 627, 652, 684, 719, 801], "ζ = 3/8*": [97, 101, 109, 122, 149, 149, 173, 206, 214, 245, 312, 316, 336, 351, 359, 405, 426, 479, 511, 599, 653, 671, 737, 779], "ζ = 1/2": [105, 105, 115, 115, 158, 158, 192, 192, 231, 231, 324, 324, 350, 350, 384, 384, 459, 459, 559, 559, 659, 659, 757, 757]}, "(ζ, ζ, 0)": {"ζ = 0": [0, 0, 0, 113, 113, 134, 155, 157, 164, 245, 245, 294, 295, 313, 320, 363, 363, 424, 548, 647, 647, 691, 698, 824], "ζ = 1/8*": [29, 54, 101, 111, 123, 144, 149, 160, 200, 258, 259, 292, 304, 308, 351, 367, 380, 442, 524, 625, 660, 696, 712, 812], "ζ = 1/4*": [63, 91, 123, 127, 140, 154, 160, 166, 264, 264, 273, 285, 323, 326, 363, 410, 422, 465, 476, 566, 672, 699, 747, 794], "ζ = 3/8*": [90, 109, 123, 128, 153, 154, 177, 181, 249, 249, 306, 308, 325, 334, 360, 418, 459, 463, 470, 498, 680, 689, 778, 789], "ζ = 1/2": [100, 100, 124, 124, 158, 158, 184, 184, 245, 245, 313, 313, 319, 319, 381, 381, 465, 465, 480, 480, 684, 684, 789, 789]}, "(0, 0, ζ)": {"ζ = 0": [0, 0, 0, 113, 113, 134, 134, 164, 217, 245, 245, 294, 294, 313, 320, 363, 363, 424, 424, 552, 647, 647, 824, 848], "ζ = 1/8*": [20, 20, 35, 109, 109, 135, 135, 164, 211, 244, 244, 296, 296, 313, 323, 362, 362, 424, 424, 551, 647, 647, 824, 847], "ζ = 1/4*": [38, 38, 69, 99, 99, 138, 138, 162, 197, 241, 241, 300, 300, 314, 329, 361, 361, 424, 424, 548, 647, 647, 826, 847], "ζ = 3/8*": [56, 56, 87, 87, 101, 140, 140, 153, 185, 238, 238, 305, 305, 316, 334, 359, 359, 425, 425, 546, 648, 648, 828, 846], "ζ = 1/2": [72, 72, 73, 73, 130, 131, 140, 140, 181, 237, 237, 306, 306, 316, 335, 359, 359, 425, 425, 545, 648, 648, 829, 845]}}, "density_of_states": {"bin_width_cm-1": 50, "percent_of_modes": [0, 5, 17, 12, 6, 6, 11, 8, 6, 7, 3, 2, 3, 6, 1, 6, 1]}, "mean_frequency_cm-1": 349, "mean_frequency_by_element_cm-1": {"Sr": 131, "Ti": 344, "N": 461}, "debye_temperature_of_the_mean_frequency_K": 670, "widest_gap_cm-1": 0, "zero_point_energy_meV_per_atom": 65.0, "vibrational_free_energy_meV_per_atom": {"50 K": 65, "100 K": 63, "200 K": 53, "298 K": 36, "600 K": -53, "1000 K": -227}, "vibrational_entropy_J_per_K_mol_atoms": {"50 K": 1.3, "100 K": 5.2, "200 K": 13.4, "298 K": 20.4, "600 K": 35.4, "1000 K": 47.6}, "isochoric_heat_capacity_J_per_K_mol_atoms": {"50 K": 3.2, "100 K": 8.5, "200 K": 15.5, "298 K": 19.2, "600 K": 23.1, "1000 K": 24.3}, "isochoric_specific_heat_at_298_K_J_per_g_K": 0.471, "mean_on_site_force_constant_N_per_m": {"Sr": 100, "Ti": 406, "N": 209}, "rms_displacement_along_one_axis_at_298_K_Å": {"Sr": 0.082, "Ti": 0.059, "N": 0.083}, "rms_displacement_along_one_axis_at_0_K_Å": {"Sr": 0.04, "Ti": 0.036, "N": 0.058}, "rms_displacement_by_axis_at_298_K_Å": {"Sr": {"c": 0.079, "perpendicular to c": 0.083}, "Ti": {"c": 0.059, "perpendicular to c": 0.059}, "N": {"c": 0.089, "perpendicular to c": 0.079}}}, "structure": {"origin_choice": 2, "cell": {"a": 3.879, "c": 7.706}, "sites": [["Sr", "2c", 0.25, 0.25, 0.3382], ["Ti", "2c", 0.25, 0.25, 0.9133], ["N", "2a", 0.75, 0.25, 0], ["N", "2c", 0.25, 0.25, 0.6765]], "relaxed_in": "r²SCAN", "starting_structure": "a calculated one from the Materials Project"}, "ground_state": {"method": "r²SCAN", "program": "dft", "energy_above_hull_meV_per_atom": 0, "magnetic_order": "none"}, "notes_on_the_results": {"notes": ["The zone's boundary is listed only where a wave doubles the cell. The softest mode there has 42% of its kinetic energy on Ti, 36% on Sr and 22% on N, and moves the atoms mostly perpendicular to c.", "The spectrum has no gap wider than 6 cm⁻¹."]}, "run_times": {"this_property": ["r²SCAN single point, 9 runs (8 atoms, 256 k-points): 5 to 27 s each on 4 vCPUs (AMD EPYC), summing to 2.9 min.", "r²SCAN single point, 24 runs: from 13 s (16 atoms, 128 k-points) to 34 s (32 atoms, 64 k-points) on 16 vCPUs (AMD EPYC), summing to 8.0 min.", "r²SCAN DFPT permittivity and Born charges with their ground state (8 atoms, 192 k-points, further k-points of its own for the field's response): 19 s on 16 vCPUs (AMD EPYC).", "phonopy, phonon spectrum and thermal properties from given force constants (8 atoms): 2 s on 4 vCPUs (AMD EPYC).", "phonopy, phonon density of states from given force constants (8 atoms): 2 s on 4 vCPUs (AMD EPYC).", "phonopy, phonon dispersion from given force constants (8 atoms): 2 s on 4 vCPUs (AMD EPYC).", "Together these used 2.4 vCPU-hours."]}}